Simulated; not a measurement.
{"formula": "HgCdSe2", "space_group": "Pmn2_1", "property": "lattice thermal conductivity", "of": {"temperature_K": 300}, "method": {"name": "the phonons' Boltzmann equation with three-phonon, four-phonon and isotope scattering, and wave-like tunnelling between branches, on forces from r²SCAN+rVV10", "program": "The DFT code, phono3py 4.13 and FourPhonon 1.3, with our own scripts for the force constants", "known_error": "In our test of r²SCAN near 300 K on 7 crystals with such strongly damped phonons, it was typically a factor of 1.4 from the measured value, and mostly too low."}, "notes": ["Hg and Cd are ordered here on sites with like surroundings, over which a real sample may mix them at random. The conductivity is the ordered model's. Scattering by disorder is left out, so the disordered alloy's may be several times lower, above all where it mixes unlike masses.", "The conductivity is a mean over directions, for the perfect lattice as it is at 0 K, whether or not that survives to this temperature.", "The force constants were fitted to the forces in 178 randomly displaced supercells, without the long-range forces of Born charges, for which the crystal's gap in r²SCAN+rVV10 is too narrow.", "The strongest bonds set the cubic forces' share, which says little of a loosely held atom.", "The carriers' medians are weighted by the heat that each mode carries, and that of the free path needn't be the product of the other two. These medians follow whichever modes still carry the heat, so more scattering can raise them.", "Branches are counted from the lowest at each wavevector.", "The phonons' mesh has 1,155 wavevectors, and a listed mode's share of the heat is that of all its equivalent wavevectors together. The modes nearest Γ also stand for the longer waves that the mesh misses, so their shares, and those of the lowest frequencies, depend on the mesh. The four-phonon rates are sampled at random, so the lifetime and share of a mode that is scattered mostly that way can be far off.", "Tunnelling between branches is in the conductivity, and is left out of the shares of the heat and of the medians.", "An element's sites are numbered in the order in which the structure lists them.", "Wavevectors q are in the reciprocal axes of the conventional cell.", "The values leave out spin–orbit coupling.", "The remaining notes are on the crystal's structure and ground state.", "With spin–orbit coupling a gap in r²SCAN+rVV10 is usually too narrow, so it needn't be nearer the real one than the gap without."], "caution": "Some of these results are doubtful; see the notes after them.", "values": {"conductivity_W_per_m_K": 0.58, "conductivity_by_axis_W_per_m_K": {"a": 0.67, "b": 0.48, "c": 0.57}, "isotopically_pure_conductivity_W_per_m_K": 0.58, "conductivity_in_100_nm_grains_W_per_m_K": 0.48, "conductivity_by_axis_within_one_100_nm_grain_W_per_m_K": {"a": 0.6, "b": 0.42, "c": 0.43}, "frequency_below_which_heat_is_carried_in_100_nm_grains_cm-1": {"50%": 45, "90%": 92}, "percent_of_heat_by_the_lowest_three_branches_in_100_nm_grains": 26, "lattice_thermal_diffusivity_mm2_per_s": 0.41, "isochoric_heat_capacity_MJ_per_m3_K": 1.4, "heat_carriers": {"median_free_path_nm": 5.2, "median_speed_km_per_s": 1.4, "median_lifetime_ps": 3.3, "percent_of_heat_capacity_that_carries_half_the_heat": 1.5}, "frequency_below_which_heat_is_carried_cm-1": {"50%": 34, "90%": 89}, "percent_of_heat_by_frequency_cm-1": {"0 to 20": 37, "20 to 40": 18, "40 to 60": 13, "60 to 80": 15, "80 to 100": 9, "100 to 120": 4, "over 120": 3}, "percent_of_heat_by_branch": {"1": 18, "2": 18, "3": 2, "4": 3, "5": 5, "6": 6, "7 to 24": 48}, "modes_that_carry_the_most_heat": [{"branch": 2, "at": "q = (0, 0, 1/11)", "equivalent_wavevectors": 2, "frequency_cm-1": 8, "speed_km_per_s": 1.6, "lifetime_ps": 180, "percent_of_heat": 5.0}, {"branch": 1, "at": "q = (1/15, 1/7, 1/11)", "equivalent_wavevectors": 8, "frequency_cm-1": 9, "speed_km_per_s": 1.4, "lifetime_ps": 46, "percent_of_heat": 3.1}, {"branch": 1, "at": "q = (0, 0, 1/11)", "equivalent_wavevectors": 2, "frequency_cm-1": 8, "speed_km_per_s": 1.6, "lifetime_ps": 100, "percent_of_heat": 2.8}, {"branch": 1, "at": "q = (1/15, 1/7, 0)", "equivalent_wavevectors": 4, "frequency_cm-1": 11, "speed_km_per_s": 1.4, "lifetime_ps": 56, "percent_of_heat": 2.4}, {"branch": 2, "at": "q = (1/15, 0, 0)", "equivalent_wavevectors": 2, "frequency_cm-1": 8, "speed_km_per_s": 1.6, "lifetime_ps": 79, "percent_of_heat": 2.4}, {"branch": 2, "at": "q = (1/15, 0, 1/11)", "equivalent_wavevectors": 4, "frequency_cm-1": 9, "speed_km_per_s": 1.3, "lifetime_ps": 62, "percent_of_heat": 2.2}, {"branch": 2, "at": "q = (0, 1/7, 1/11)", "equivalent_wavevectors": 4, "frequency_cm-1": 10, "speed_km_per_s": 1.3, "lifetime_ps": 61, "percent_of_heat": 2.1}, {"branch": 1, "at": "q = (1/15, 0, 1/11)", "equivalent_wavevectors": 4, "frequency_cm-1": 8, "speed_km_per_s": 1.0, "lifetime_ps": 87, "percent_of_heat": 1.9}], "heat_capacity_weighted_anharmonic_linewidth_percent_of_frequency": 7.5, "that_linewidth_without_four_phonon_scattering_percent": 3.1, "cubic_forces_at_classical_thermal_displacements_percent_of_harmonic": 27, "four_phonon_percent_of_heat_carrying_phonons_scattering": 44, "tunnelling_percent_of_conductivity": 17}, "structure": {"cell": {"a": 4.333, "b": 8.648, "c": 6.125}, "sites": [["Hg", "2a", 0, 0.1281, 0], ["Cd", "2a", 0, 0.6259, -0.0004], ["Se", "2a", 0, 0.3781, 0.2531], ["Se", "2a", 0, 0.8751, 0.2482]], "relaxed_in": "r²SCAN+rVV10", "starting_structure": "a calculated one from the Alexandria database"}, "ground_state": {"method": "r²SCAN+rVV10", "program": "dft", "energy_above_hull_meV_per_atom": 16, "magnetic_order": "none"}, "notes_on_the_results": {"notes": ["The conductivity would be 124% higher without four-phonon scattering, and 1% lower in the relaxation-time approximation. The rise without four-phonon scattering is more than those collisions' share suggests, partly since it rests on modes with little other scattering, which are sampled coarsely.", "Our own correction for the longest sound waves, which phono3py's mesh samples poorly, gives 9% of the conductivity.", "The grains' walls are taken to scatter every phonon. The conductivity in grains includes 0.10 W/(m K) of tunnelling, which was calculated again with the walls' scattering added to the modes' widths. The values by axis within one grain include tunnelling.", "Tunnelling isn't calculated again for the mean values without four-phonon scattering and with one isotope of each element, but is held at 0.10 W/(m K).", "By the fitted force constants, the lowest optical mode at Γ is 15 cm⁻¹, moving the atoms mostly along a, with 84% of its kinetic energy on Hg and 15% on Se (15% on Se2); and the lowest mode of the waves that double the cell, at q = (0, 1/2, 0), is 15 cm⁻¹, moving the atoms mostly along a, with 81% of its kinetic energy on Hg and 17% on Se (16% on Se2). Under 40 cm⁻¹ the fit can be off by tens of cm⁻¹, and can hide a weak instability. A mode can be low because its atoms are heavy, so these shares needn't show which atom is held most loosely.", "At 300 K its phonons are strongly damped. Heat then also shifts their frequencies, which is left out, and can change the value by a third or more.", "The fitted force constants give no imaginary phonon.", "Its harmonic spectrum, by frozen waves, leaves it unsettled whether any mode is imaginary.", "The remaining notes are on the crystal's structure and ground state.", "In r²SCAN+rVV10, a gap as narrow as this crystal's is often half the real one, or less."]}, "run_times": {"this_property": ["Drawing of randomly displaced supercells: 1 s on 4 vCPUs (AMD EPYC).", "r²SCAN+rVV10 single point, 182 runs: from 12 s (24 atoms, 24 k-points) to 84 s (40 atoms, 48 k-points) on 16 vCPUs (AMD EPYC), summing to 90 min.", "phono3py and FourPhonon, phonon Boltzmann transport with three-phonon scattering and randomly sampled four-phonon processes, after a fit of force constants to given forces (8 atoms, 1,155 three-phonon q-points): 3.0 min on 16 vCPUs (AMD EPYC).", "Together these used 25 vCPU-hours."]}}